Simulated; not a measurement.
{"formula": "KScSiSe4", "space_group": "P2_1/m", "property": "orbital make-up of the electronic states", "method": {"name": "r²SCAN+rVV10, with Löwdin's projections of the states", "program": "our DFT code", "known_error": "In our tests on 61 crystals, our DFT code and VASP agreed within 0.05 eV on a centre and 1 point on a share nine times in ten, but another choice of orbitals often changes a share by 10 to 60% of itself, and typically moves a centre by 0.1 eV, or by 0.3 for an early metal's d and 0.7 for a metal's p."}, "notes": ["Our DFT code projects the states on free atoms' orbitals, made orthogonal by Löwdin's method, and our own script averages over energy, so counts and shares are approximate.", "A shell's centre is the mean energy of the middle 80% of its filled states, over all its element's atoms, and its marks are the means around their 10% and 90% points. Its count includes its share of the bonds, so a formally empty shell has one too.", "Energies are from the valence-band top, and states are counted down to −17 eV. A shell may have gaps between its marks, so its centre is a mean and needn't be a level. Weight in a distant band can pull a mark far out, and the centre too.", "The shares of the highest filled and the lowest empty state are means over any states that are degenerate with them. Those within 0.3 eV can differ, since a flatter band nearby can outweigh that state.", "The rest of the states lies in shells that aren't named, such as most elements' outer s, or in no orbital, as between the atoms. Most metals' empty p shells aren't projected on, so their neighbours' counts and shares take in part of that weight.", "The d shell of Sc is wide enough to take in part of the neighbours' states, so its weight in the filled states can be too high.", "These states are calculated without spin–orbit coupling, which would split Se 4p.", "The remaining notes are on the crystal's structure and ground state.", "The gap in r²SCAN+rVV10 is typically 20 to 30% too narrow, by our tests."], "structure": {"cell": {"a": 6.406, "b": 6.86, "c": 8.772, "beta": 108.33}, "sites": [["K", "2e", 0.2374, 0.25, 0.054], ["Sc", "2e", 0.2243, 0.25, 0.5513], ["Si", "2e", 0.7717, 0.25, 0.6658], ["Se", "2e", 0.5439, 0.25, 0.4138], ["Se", "2e", 0.5721, 0.25, 0.8339], ["Se", "4f", 0.0129, 0.5039, 0.7051]], "relaxed_in": "r²SCAN+rVV10", "starting_structure": "a calculated one from the Alexandria database"}, "values": {"filled_shells": {"K 3p": {"electrons_per_atom": 6.0, "centre_eV": -13.77, "lower_mark_eV": -14.0, "upper_mark_eV": -13.6}, "Sc 3d": {"electrons_per_atom": 1.6, "centre_eV": null, "lower_mark_eV": null, "upper_mark_eV": -1.0}, "Si 3p": {"electrons_per_atom": 2.3, "centre_eV": null, "lower_mark_eV": null, "upper_mark_eV": -2.9}, "Se 4p": {"electrons_per_atom": 4.7, "centre_eV": -2.37, "lower_mark_eV": -5.0, "upper_mark_eV": -0.8}}, "shares_within_0.3_eV_of_the_valence_band_top_percent": {"Se 4p": 95, "Sc 3d": 2, "the rest": 2}, "shares_within_0.3_eV_of_the_conduction_band_bottom_percent": {"Sc 3d": 75, "Se 4p": 9, "Si 3p": 2, "the rest": 14}, "shares_of_the_highest_filled_state_percent": {"Se 4p": 95, "Sc 3d": 3, "the rest": 1}, "shares_of_the_lowest_empty_state_percent": {"Sc 3d": 71, "Se 4p": 12, "Si 3p": 3, "the rest": 14}}, "ground_state": {"method": "r²SCAN+rVV10", "program": "our DFT code", "energy_above_hull_meV_per_atom": 31, "magnetic_order": "none"}, "notes_on_the_results": {"notes": ["Part of Sc 3d lies far down, among the s bands, which pull its lower mark down to −8.3 eV, and can pull its centre too, which comes out at −2.30 eV, so neither is given as a value.", "Part of Si 3p lies far down, among the s bands, which pull its lower mark down to −12.8 eV, and can pull its centre too, which comes out at −6.39 eV, so neither is given as a value.", "The highest energy at which K 3p holds most of the states is −13.53 eV, and the next band begins 0.55 eV above that."]}, "run_times": {"this_property": ["Our DFT code, r²SCAN+rVV10 single point with density of states (14 atoms, 48 k-points, 504-point k-mesh for the density of states): 62 s on 16 vCPUs (Intel Xeon)."]}}